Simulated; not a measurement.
{"formula": "Ag3Mg(AsO4)2", "space_group": "P1", "property": "relaxed structure and formation energy", "method": {"name": "r²SCAN", "program": "dft", "known_error": "On oxides and halides in our tests, it missed measured formation enthalpies by 0.07 eV per atom and volumes by 1% on average. Its competing phases and elements may have used any of our builds. Put on one zero, their energies agreed within 0.13 meV per atom in nine of ten, but about one magnetic run in fifty ended in another state."}, "notes": ["The hull is built from a list of measured and predicted phases of these elements, in the same method. Most of those were relaxed by a learned potential and then loosely by DFT, which in a few left the potential's cell as it was.", "In our tests the cohesive energies of 22 transition metals missed by 0.4 eV per atom on average, and a compound carries its elements' errors in proportion.", "A label such as Ag1 counts that element's sites, in the structure's order.", "The formation energy is relative to fcc Ag, hcp Mg, black As (not its usual form) and O₂ molecules.", "r²SCAN can choose the wrong magnetic order, or give one to a crystal that really has none."], "caution": "Some of these results are doubtful; see the notes after them.", "structure": {"cell": {"a": 5.633, "b": 5.649, "c": 6.537, "alpha": 88.43, "beta": 86.71, "gamma": 90.24}, "sites": [["Ag", "1a", 0, 0, 0], ["Ag", "1a", 0.2817, 0.2473, 0.544], ["Ag", "1a", 0.5424, 0.745, 0.81], ["Mg", "1a", 0.4688, 0.728, 0.317], ["As", "1a", -0.0038, 0.7974, 0.505], ["As", "1a", 0.5211, 0.2515, 0.0442], ["O", "1a", 0.147, 0.93, 0.292], ["O", "1a", 0.2422, 0.6538, 0.5843], ["O", "1a", 0.3397, 0.1239, 0.8721], ["O", "1a", 0.364, 0.4156, 0.2152], ["O", "1a", 0.639, 1.0033, 0.1591], ["O", "1a", 0.7337, 0.4165, 0.9244], ["O", "1a", 0.7664, 0.6322, 0.4446], ["O", "1a", 0.9035, 1.0019, 0.6764]], "relaxed_in": "r²SCAN", "before_relaxation": {"source": "a calculated one from the Materials Project", "space_group": "P1", "cell": {"a": 5.714, "b": 5.75, "c": 6.712, "alpha": 86.41, "beta": 88.45, "gamma": 87.67}, "sites": [["Ag", "1a", 0, 0, 0], ["Ag", "1a", 0.2482, 0.2031, 0.5002], ["Ag", "1a", 0.5526, 0.7208, 0.7922], ["Mg", "1a", 0.4919, 0.6846, 0.2975], ["As", "1a", 0.0168, 0.7342, 0.4894], ["As", "1a", 0.5168, 0.2176, 0.0118], ["O", "1a", 0.1715, 0.9038, 0.3012], ["O", "1a", 0.2743, 0.5784, 0.5643], ["O", "1a", 0.331, 0.0863, 0.8503], ["O", "1a", 0.3719, 0.4055, 0.1666], ["O", "1a", 0.6418, 0.9725, 0.1452], ["O", "1a", 0.7323, 0.36, 0.8799], ["O", "1a", 0.8088, 0.5731, 0.3947], ["O", "1a", 0.8993, 0.9079, 0.6671]]}}, "values": {"formation_energy_eV_per_atom": -1.131, "energy_above_hull_meV_per_atom": 112, "cohesive_energy_eV_per_atom": 3.9, "band_gap_eV": 0.35, "gap_is_direct": true, "least_direct_gap_eV": 0.35, "density_g_per_cm3": 5.01, "volume_Å3_per_atom": 14.83, "magnetic_order": "ferromagnetic", "kind_of_order_is_decided_in_this_method": false, "net_moment_μB_per_formula_unit": 1.0, "dimensions_of_bonding": 3, "is_polar": true, "nearest_neighbours_Å": {"As–O": 1.66, "Mg–O": 1.99, "Ag–O": 2.15}, "neighbours": {"Ag1": "5 O (4 at 2.15 to 2.23 and 1 at 2.84 Å)", "Ag2": "5 O at 2.28 to 2.63 Å", "Ag3": "6 O at 2.28 to 2.82 Å [1 more O at 3.30 Å]", "Mg": "5 O at 1.99 to 2.16 Å [distorted MgO₅ square pyramid]", "As1 and As2": "4 O at 1.66 to 1.74 Å [AsO₄ tetrahedron, angles 94 to 118°]", "O1 and O5": "1 As at 1.73 to 1.74 Å, 2 Ag (1 at 2.15 to 2.23 and 1 at 2.61 to 2.82 Å) and 1 Mg at 2.05 to 2.16 Å", "O2": "1 As at 1.71 Å, 1 Mg at 2.14 Å and 2 Ag at 2.33 and 2.37 Å", "O3": "1 As at 1.73 Å and 3 Ag (1 at 2.15, 1 at 2.28 and 1 at 2.46 Å)", "O4": "1 As at 1.69 Å, 1 Mg at 2.00 Å and 1 Ag at 2.35 Å", "O6": "1 As at 1.66 Å and 2 Ag at 2.28 and 2.84 Å", "O7": "1 As at 1.66 Å, 1 Mg at 1.99 Å and 1 Ag at 2.73 Å", "O8": "1 As at 1.69 Å and 3 Ag (1 at 2.21, 1 at 2.59 and 1 at 2.63 Å)"}, "shortest_distances_of_other_pairs_Å": {"Ag–As": 3.03, "Ag–Mg": 3.2, "Ag–Ag": 3.27}, "lowest_mixture_of_other_formulas": [{"formula": "Ag3AsO4", "space_group": "C2/c", "share_of_atoms": 0.468, "formation_energy_eV_per_atom": -0.757, "structure_is_by_analogy": true}, {"formula": "Ag2Mg3(AsO4)3", "space_group": "C2/c", "share_of_atoms": 0.39, "formation_energy_eV_per_atom": -1.747, "structure_is_by_analogy": true}, {"formula": "MgAs2O6", "space_group": "P-31m", "share_of_atoms": 0.117, "formation_energy_eV_per_atom": -1.771, "structure_is_by_analogy": true}, {"formula": "O2", "space_group": "C2/m", "share_of_atoms": 0.026, "formation_energy_eV_per_atom": -0.028, "structure_is_from": "the Materials Project"}], "energy_above_that_mixture_meV_per_atom": 112}, "notes_on_the_results": {"notes": ["DFT reaches this structure both by itself and after a learned potential has taken the relaxation's first steps. No distortion of lower symmetry was looked for, except any that an order of spins or orbitals brings, so the crystal may be unstable against one.", "The crystal's relaxation moved far from the starting structure.", "Through its 5 O, Ag1 shares edges with 2 Ag and 1 As, and corners with 3 Ag (Ag–O–Ag 101 to 171°), 2 Mg and 3 As. Through its 5 O, Ag2 shares edges with 1 Ag, 1 Mg and 1 As, and corners with 4 Ag (Ag–O–Ag 100 to 178°), 1 Mg and 3 As. Through its 6 O, Ag3 shares edges with 1 Ag, 1 Mg and 2 As, and corners with 5 Ag (Ag–O–Ag 100 to 178°), 1 Mg and 2 As. Through its 5 O, Mg shares edges with 2 Ag and 1 As, and corners with 4 Ag and 3 As. Through its 4 O, As1 shares edges with 2 Ag and 1 Mg, and corners with 4 Ag and 1 Mg. Through its 4 O, As2 shares edges with 2 Ag, and corners with 4 Ag and 2 Mg.", "Learned potentials relaxed some other structures of this formula and put them higher, and DFT didn't calculate them, so one may still be lower.", "The magnetic order is undecided, since the lowest states are too close to rank with confidence.", "The gap depends on the order: in r²SCAN and on the same k-points, another state, with opposed spins and no net moment, has a gap that is 0.08 eV wider.", "The band gap is direct, at a point near k = (0.49, 0.45, −0.11). Both edges of the gap belong to the minority spin. The valence bands are as high at the zone-boundary point k = (0.5, 0.5, 0.5), to within 0.01 eV. The conduction bands are as low at the zone-boundary point k = (0.5, −0.5, 0), to within 0.01 eV. Here k is in the reciprocal axes of the conventional cell.", "Without a U, the gap in r²SCAN of a compound with moments on an open d shell can be several times too narrow."]}, "run_times": {"relaxation_and_ground_state": ["The learned potential PET-MAD, first guess at the structure, which DFT may not use (14 atoms): 16 s on 4 vCPUs (Intel Xeon).", "r²SCAN single point, 3 runs (14 atoms): from 20 s to 27 s (both of those: 48 k-points, spin-polarised) on 4 vCPUs (AMD EPYC), summing to 68 s.", "r²SCAN single point, 16 runs (spin-polarised): from 13 s (14 atoms, 90 k-points, light settings) to 39 s (28 atoms, 96 k-points) on 16 vCPUs (AMD EPYC), summing to 6.3 min.", "r²SCAN relaxation, 2 runs (14 atoms, spin-polarised): 37 s (48 k-points, 12 steps) and 1.8 min (192 k-points, 11 steps) on 16 vCPUs (AMD EPYC).", "r²SCAN single point with band energies, 3 runs (14 atoms, 192 k-points, spin-polarised): from 22 s (bands at 15 k-points) to 61 s (bands at 326 k-points) on 16 vCPUs (AMD EPYC), summing to 2.0 min.", "Together these used 2.9 vCPU-hours."]}}